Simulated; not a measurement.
{"subject": "a clean grain boundary", "material": "Ir (fcc)", "boundary": "Σ3 (110)/(114)[1-10] asymmetric tilt boundary", "method": "Plane-wave PAW DFT in our DFT code, at 0 K, without vibrations or spin–orbit coupling. The cell is a periodic bicrystal of 58 atoms, with two equivalent boundaries about 13 Å apart. r²SCAN relaxed its atoms (to 0.01 eV/Å, from a shaken start in place of the program's test for saddles) and its third vector, with the other two held at r²SCAN's bulk lattice. The boundary's energy is the bicrystal's excess over the perfect crystal, on the same k-points in the plane. The work of separation is the energy to part one boundary into two faces in the same repeat, so it has no plastic work and no larger reconstruction. The faces are as the cut leaves them, and may keep part of the boundary. r²SCAN relaxed the faces on a coarser mesh, and their energy is on the bicrystal's. The values in PBEsol and RPBE are single points on r²SCAN's structures, scaled evenly to each method's own bulk volume. The bicrystal's mesh has 104 k-points, a Gaussian smearing of 0.15 eV is extrapolated to none, and the smooth cutoff's middle is 570 eV in r²SCAN, 450 eV in PBEsol and 450 eV in RPBE. The search for lower electronic states was on for these energies.", "search": "Potentials only proposed the structures. 1,179 trials, many with annealing, varied the grains' slide and the boundary's number of atoms, in repeats of up to 2 coincidence cells. Most ran on the learned potential NEP89, and the learned potential PET-MAD ranked the best. The first two searches, which were independent, ended on the same energy. r²SCAN relaxed 2 candidates, and this is the lowest that ended soundly, or the simplest within 0.003 J/m² plus 0.7% of it. The cut is the weakest that the potential found among 36 flat and wavy ones, with the two weakest compared in r²SCAN.", "lab_check": "This sort missed its lab check, of clean boundaries in metals. The median of three of our higher-energy boundaries stood for a polycrystal. The energies were measured hot, and ours are at 0 K. Works of separation are unchecked.", "our_tests": "These are of samples from all our crystals. Of 62 boundaries searched again, about three times as long and from other seeds, 4 fell by 3 to 5% in energy and no other by over 1%. In 30, grains 1.7 times as thick changed the energy by 1.3% on average (at most 6.5%), and the excess volume by 0.03 Å (10% of its mean). Relaxing 13 again, with no symmetry and the program's own tolerances and test for saddles, left 12 within 0.5%, while one grain of the other transformed. On six, VASP's r²SCAN was within 3% of our DFT code's in the work of separation, and in the energy within 4%, or 0.003 J/m² for a twin of 0.02.", "geometry": {"disorientation_deg": 60.0, "lower_grain's_directions": {"x": "[1-10]", "y": "[00-1]"}, "r²SCAN_lattice_constants_A": [3.845, 3.845, 3.845], "in_series": ["the misorientation of the (111) twin, on other planes through [1-10], at 35.3° (the plane's inclination to (111))"]}, "boundary_energy_J_m2": {"r²SCAN": 1.145, "PBEsol": 1.217, "RPBE": 1.035}, "work_of_separation_J_m2": {"r²SCAN": 5.11, "PBEsol": 5.45, "RPBE": 4.19}, "agreement": "The methods agree on the sign of the boundary's energy, and span 16% of r²SCAN's value. The methods agree on the sign of the work of separation, and span 25% of r²SCAN's value.", "r²SCAN_form": {"about": "A bond joins atoms within 3.28 Å. An atom is disturbed if its nearest shells, of twelve or more atoms, lie, as a root mean square, over a tenth of the shortest bond from their places in either grain. A hole's radius is the distance from its middle to the nearest nucleus. Counts are for one boundary.", "excess_volume_A3_per_A2": 0.21, "repeat_in_coincidence_cells": 1, "repeat's_area_A2": 31.4, "the_boundary's_plane_is": "no mirror or glide plane", "disturbed_atoms_per_nm2": 28.7, "net_bonds_missing_per_nm2": 12.8, "bonds_cut_in_separation_per_nm2": 44.6, "shortest_distances_A": {"bicrystal": {"Ir–Ir": 2.61}, "bulk": {"Ir–Ir": 2.72}}, "roomiest_hole's_radius_A": {"bicrystal": 2.08, "bulk": 1.92}}, "r²SCAN_sites": {"about": "The 10 most disturbed of the boundary's unlike sites, and then the bulk's.", "columns": ["element", "height_over_the_boundary_A", "in_each_repeat", "bonds", "shortest_bond_A", "mean_bond_A", "voronoi_volume_A3", "bader_charge_e"], "rows": [["Ir", 1.06, 1, 11, 2.67, 2.79, 16.1, 0.0], ["Ir", 0.95, 1, 12, 2.65, 2.7, 14.0, -0.04], ["Ir", -0.4, 1, 12, 2.67, 2.71, 14.1, -0.04], ["Ir", -1.74, 1, 11, 2.63, 2.68, 14.4, -0.04], ["Ir", -1.48, 1, 11, 2.67, 2.77, 16.2, 0.0], ["Ir", 2.31, 1, 11, 2.61, 2.69, 14.4, -0.01], ["Ir", -0.29, 1, 11, 2.61, 2.7, 14.6, 0.0], ["Ir", 0.37, 1, 10, 2.63, 2.7, 15.8, 0.03], ["Ir", -2.97, 1, 11, 2.65, 2.72, 14.9, -0.02], ["Ir", 3.49, 1, 12, 2.64, 2.74, 14.4, 0.0], ["Ir", "bulk", null, 12, 2.72, 2.72, 14.2, 0.0]]}, "r²SCAN_other_forms": [{"repeat_in_coincidence_cells": 1, "boundary_energy_J_m2": 1.305, "excess_volume_A3_per_A2": 0.12}], "r²SCAN_structure": {"about": "The relaxed bicrystal, in Cartesian Å. One boundary lies at z = 13.35, and the other at about 1.", "cell": [[2.719, 0.0, 0.0], [0.0, 11.535, 0.0], [0.0, 3.366, 26.707]], "atoms": ["Ir 0.68 11.43 0.18", "Ir 0.68 4.82 0.84", "Ir 0.68 8.73 0.95", "Ir 2.04 2.85 2.03", "Ir 2.04 6.73 2.25", "Ir 2.04 10.62 2.29", "Ir 0.68 1.01 3.52", "Ir 0.68 4.78 3.53", "Ir 0.68 8.65 3.61", "Ir 2.04 2.90 4.87", "Ir 2.04 6.70 4.92", "Ir 2.04 10.59 4.95", "Ir 0.68 0.97 6.25", "Ir 0.68 4.80 6.27", "Ir 0.68 8.64 6.30", "Ir 2.04 2.89 7.60", "Ir 2.04 6.73 7.63", "Ir 2.04 10.56 7.65", "Ir 0.68 12.48 8.96", "Ir 0.68 4.83 8.98", "Ir 0.68 8.64 9.04", "Ir 2.04 2.89 10.29", "Ir 2.04 6.76 10.38", "Ir 2.04 10.53 10.39", "Ir 0.68 12.45 11.61", "Ir 0.68 4.81 11.66", "Ir 0.68 8.68 11.88", "Ir 2.04 2.80 12.96", "Ir 2.04 6.72 13.07", "Ir 2.04 11.64 13.72", "Ir 0.68 4.69 14.30", "Ir 2.04 9.07 14.41", "Ir 0.68 2.00 15.13", "Ir 2.04 6.53 15.67", "Ir 0.68 10.94 15.92", "Ir 2.04 3.91 16.49", "Ir 0.68 8.46 16.84", "Ir 2.04 12.87 17.35", "Ir 0.68 5.85 17.86", "Ir 2.04 10.35 18.24", "Ir 0.68 3.27 18.73", "Ir 2.04 7.79 19.16", "Ir 0.68 12.26 19.62", "Ir 2.04 5.19 20.10", "Ir 0.68 9.71 20.51", "Ir 2.04 14.18 20.99", "Ir 0.68 7.11 21.45", "Ir 2.04 11.63 21.88", "Ir 0.68 4.55 22.37", "Ir 2.04 9.05 22.75", "Ir 0.68 13.56 23.26", "Ir 2.04 6.44 23.77", "Ir 0.68 10.99 24.12", "Ir 2.04 3.97 24.69", "Ir 0.68 8.37 24.94", "Ir 2.04 12.90 25.48", "Ir 0.68 5.84 26.20", "Ir 2.04 10.21 26.31"]}, "run_times": ["search for the boundary's low forms, on the learned potential NEP89 (in LAMMPS) and the learned potential PET-MAD, 2 runs: 298 to 435 s each on 16 vCPUs (AMD EPYC).", "r²SCAN relaxation of the bulk, in our DFT code (1 atoms): 14 s on 16 vCPUs (AMD EPYC).", "r²SCAN relaxation of one form of the boundary, with single points of it and of the perfect crystal, in our DFT code, 2 runs (54 to 58 atoms): 194 to 217 s each on 16 vCPUs (AMD EPYC).", "r²SCAN single points of the bicrystal and the perfect crystal, in our DFT code, 2 runs (54 to 58 atoms): 2,606 to 2,726 s each on 16 vCPUs (AMD EPYC).", "search for the weakest cut, on the learned potential PET-MAD (58 atoms): 43 s on 16 vCPUs (AMD EPYC).", "r²SCAN relaxation and single point of the cleaved cell, in our DFT code, 2 runs (58 atoms): 864 to 938 s each on 16 vCPUs (AMD EPYC).", "PBEsol relaxation of the bulk, in our DFT code (1 atoms): 16 s on 16 vCPUs (AMD EPYC).", "PBEsol single points of the bicrystal and the perfect crystal, in our DFT code (58 atoms): 1,099 s on 16 vCPUs (AMD EPYC).", "PBEsol single point of the cleaved cell, in our DFT code (58 atoms): 268 s on 16 vCPUs (AMD EPYC).", "RPBE relaxation of the bulk, in our DFT code (1 atoms): 12 s on 16 vCPUs (AMD EPYC).", "RPBE single points of the bicrystal and the perfect crystal, in our DFT code (58 atoms): 773 s on 16 vCPUs (AMD EPYC).", "RPBE single point of the cleaved cell, in our DFT code (58 atoms): 390 s on 16 vCPUs (AMD EPYC)."]}